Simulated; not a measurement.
{"formula": "URu2Si2", "space_group": "I4/mmm", "property": "the optical frequencies, with the atoms that move in each", "method": {"name": "lattice dynamics at Γ, starting from the crystal as relaxed in r²SCAN+rVV10", "program": "our DFT code", "run_in": "r²SCAN+rVV10", "as_run": ["Our DFT code calculated the vibrations at Γ from displacements in r²SCAN+rVV10, for the relaxed crystal, in its magnetic order."], "in_general": "The harmonic frequencies at the zone centre of the primitive cell are calculated in the ground state's own method and magnetic order, for a metal or an insulator. They leave out the longitudinal shift, anharmonicity and the rest of the zone, so they can't show that a crystal is stable. Against 15 or more crystals' measurements, r²SCAN's and HSE06's highest frequency was typically 2 or 3% off, more if soft. Our DFT code gives the force constants, or VASP the forces on displaced atoms, from which our own scripts take them. The scripts impose the crystal's symmetry and the acoustic sum rule, and find the modes."}, "notes": ["Our DFT code calculated the vibrations at Γ from displacements in r²SCAN+rVV10, for the relaxed crystal, in its magnetic order."], "structure": {"cell": {"a": 4.153, "c": 9.52}, "sites": [["U", "2a", 0, 0, 0], ["Ru", "4d", 0, 0.5, 0.25], ["Si", "4e", 0, 0, 0.3708]], "relaxed_in": "r²SCAN+rVV10", "starting_structure": "a measured one from the Crystallography Open Database"}, "values": {"lowest_optical_vibration_at_Γ_in_cm⁻¹": 113, "highest_vibration_at_Γ_without_the_longitudinal_shift_in_cm⁻¹": 428}, "notes_on_the_results": {"notes": ["Optical vibrations at Γ in cm⁻¹, each with the element that has the largest share of its kinetic energy: 113 (52% U), 119 (×2, 52% U), 158 (100% Ru), 217 (×2, 78% Ru), 344 (81% Si), 379 (×2, 83% Si), 395 (×2, 78% Si), 428 (100% Si).", "Each element's frequency in cm⁻¹, if one of its atoms moved in every primitive cell, all in step, with the other atoms held, as a root mean square over sites and directions: U 87, Ru 206 and Si 361. The root mean square of all the frequencies at Γ, with the three acoustic ones as zero, is 266 cm⁻¹."]}, "run_times": {"this_calculation": ["Our DFT code, r²SCAN+rVV10 finite-difference Γ-point phonons with their ground state (5 atoms, 1,152 k-points, spin-polarised): 4.7 min on 16 vCPUs (AMD EPYC)."]}}